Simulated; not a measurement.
{"formula": "Bi4Ta2O11", "space_group": "P-1", "property": "point defect", "of": {"defect": "Ti on Ta's site", "site": ["Ta", "2i", 0.4155, 0.703, 0.6865]}, "method": {"name": "HSE06 supercell at one k-point, with the atoms held where r²SCAN left them after a search in PBEsol, and corrected for its size", "program": "VASP 6.6.1, with our DFT code for the band gap and the permittivities, and pydefect 0.10.1 for the correction", "known_error": "Only two deep acceptors' levels were checked, which were 0.06 and 0.13 eV deeper than measured."}, "notes": ["Where Ti has a partly filled d or f shell, its levels are less sure, since its structures and spins are r²SCAN's, and a hybrid too can misplace such a shell.", "This Ti has no valence electron left to give once the defect's charge is −1, so at +1 the further holes are on the host's atoms, some of which may have formed a new bond. Only the nearest neighbours are listed, so longer bonds may be left out.", "The remaining notes are on the crystal's structure and ground state.", "With spin–orbit coupling a gap in r²SCAN is usually too narrow, so it needn't be nearer the real one than the gap without."], "caution": "Some of these results are doubtful; see the notes after them.", "values": {"host_band_gap_eV": 4.06, "stable_charges": null, "transition_levels": [{"charges": "+1/-1", "above_valence_band_eV": null, "below_conduction_band_eV": null}, {"charges": "-1/-2", "above_valence_band_eV": 3.54, "below_conduction_band_eV": 0.51}]}, "structure": {"cell": {"a": 6.613, "b": 7.668, "c": 9.942, "alpha": 79.01, "beta": 89.57, "gamma": 89.87}, "sites": [["Bi", "2i", 0.0679, 0.0488, 0.3169], ["Bi", "2i", 0.1096, 0.5459, 0.3317], ["Bi", "2i", 0.2491, 0.8732, 0.023], ["Bi", "2i", 0.2644, 0.3749, 0.0196], ["Ta", "2i", 0.4105, 0.2024, 0.6906], ["Ta", "2i", 0.4155, 0.703, 0.6865], ["O", "2i", 0.0408, 0.0875, 0.1049], ["O", "2i", 0.0947, 0.6131, 0.118], ["O", "2i", 0.1316, 0.2576, 0.651], ["O", "2i", 0.1315, 0.6565, 0.673], ["O", "2i", 0.2832, 0.2691, 0.2623], ["O", "2i", 0.2862, 0.8542, 0.2629], ["O", "2i", 0.3428, 0.9464, 0.713], ["O", "2i", 0.3884, 0.1754, 0.8947], ["O", "2i", 0.4123, 0.6335, 0.9014], ["O", "2i", 0.4821, 0.4537, 0.685], ["O", "2i", 0.4941, 0.7823, 0.4998]], "relaxed_in": "r²SCAN", "starting_structure": "a calculated one from the Materials Project"}, "ground_state": {"method": "r²SCAN", "program": "our DFT code", "energy_above_hull_meV_per_atom": 0, "magnetic_order": "none"}, "notes_on_the_results": {"notes": ["Charges from +1 to −2 were calculated, in a supercell of 68 atoms whose images lie 10.1 Å apart. There, at one mean-value k-point, away from Γ, VASP relaxed ten defect structures with PBEsol, and then, with r²SCAN, the best at each charge that the defect held. A relaxation stops, often at its first step in the second functional, once it is predicted to gain under 4 meV more in the first or 8 meV in the second, and that gain is counted. One that runs out of steps may have up to 50 meV left. The size correction (after Kumagai and Oba) uses a static permittivity of 33 to 89 by axis. Of two sites it is on the one that is lowest at a charge of −1, by 0.03 eV in PBEsol. Its other charges were started only there, and on another site its levels may differ.", "VASP then ran HSE06 on three of the defect's structures and on the perfect cell, with the atoms held. Those are the states that were stable in r²SCAN or might become so, and the hybrid hasn't tested any other charge. The valence-band top is the perfect cell's highest level, moved by r²SCAN's step from its k-point to the true top, and the gap of 4.1 eV is HSE06's by our DFT code. These values leave out spin–orbit coupling, which narrows the ground state's gap by 0.38 eV.", "The study in r²SCAN has these doubts. At a charge of +1, but for the move of the valence-band top to HSE06's, holes are bound hardly more deeply than in the perfect crystal, if at all, and may lie on the host. So that charge isn't counted. Whether a charge more positive than 0 is stable isn't known, since that turns on an energy that this method can't give. The hybrid ran only on its structures, so a level beside a charge of +1 isn't settled here either.", "As the Fermi level rises through the gap, the defect's charge seems to go from +1 to −1, then −2. (+1/−1) isn't settled: at a charge of 0, the search for a trapped hole found only one that has at most a quarter of its orbital on any one atom, and whose depth this method can't give. Such a carrier can still be a small polaron that one atom shares with its neighbours. By r²SCAN or r²SCAN+rVV10, with the self-interaction taken out, most that we examined had over two thirds of their orbital on seven atoms. Whatever that state's energy, the charges +1 and −1 cross 0.85 eV above the valence-band top and 3.21 eV below the conduction-band bottom, so the acceptor level is at least that deep. The charge of +1 may not be stable at all, since the state at a charge of 0 may lie lower. (−1/−2) lies 3.54 eV above the valence-band top and 0.51 eV below the conduction-band bottom.", "Counting from the valence-band top, the study from r²SCAN's energies, in the same gap, has (+1/−1) unsettled at 0.95 eV; (−1/−2) at 3.57 eV. Not all of that study's levels are settled.", "At a charge of −1, it has 6 O at 1.89 to 2.12 Å, where Ta had 6 O at 1.91 to 2.10 Å. At a charge of −2, with one unpaired electron and 73% of the atoms' spin on one Ti, it has 6 O at 1.94 to 2.15 Å, where Ta had 6 O at 1.91 to 2.10 Å. At a charge of +1, it has 6 O at 1.89 to 2.11 Å, where Ta had 6 O at 1.91 to 2.10 Å.", "At a charge of −2, HSE06 leaves a force of 1.3 eV/Å, net of any in the perfect cell, on an atom, so that state might gain up to some tenths of an eV by relaxing.", "In the study in r²SCAN, the last electron at a charge of −2 is bound hardly more deeply, if at all, than one that traps itself in the perfect crystal, which gains 0.51 eV with its self-interaction avoided. So it may belong or pass to the host, and that charge may not be stable. In such a compound of Bi and Ta, HSE06's gap may be too wide as well as too narrow, and the levels' depths err with it.", "The remaining notes are on the crystal's structure and ground state.", "The ground state's band edges weren't searched for again with spin–orbit coupling, so its gap with that may be too wide.", "Without spin–orbit coupling, a wide gap in r²SCAN of an oxide of Bi is typically within about 10% of the measured edge of absorption."]}, "run_times": {"this_property": ["Our DFT code, r²SCAN single point (34 atoms, 18 k-points): 9 s on 16 vCPUs (AMD EPYC).", "Our DFT code, HSE06 single point with band energies (34 atoms, 18 k-points, bands at 2 k-points): 4.4 min on 16 vCPUs (AMD EPYC).", "Our DFT code, r²SCAN single point with band energies (34 atoms, 48 k-points, bands at 4 k-points): 16 s on 16 vCPUs (AMD EPYC).", "Our DFT code, r²SCAN DFPT Γ-point phonons, permittivity and Born charges with their ground state (34 atoms, 18 k-points, further k-points of its own for the field's response): 2.5 min on 16 vCPUs (AMD EPYC).", "pydefect, finite-size charge corrections, 20 runs: 1 to 3 s each on 4 vCPUs, summing to 42 s.", "Its runs, timed or not, include those on the perfect crystal, and the semilocal search for the defect's structures."]}}